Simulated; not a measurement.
{"formula": "Tb4GaSbS9", "space_group": "Aea2", "property": "relaxed structure and ground state", "method": {"name": "r²SCAN+D3", "program": "our DFT code", "in_general": "The crystal is relaxed with density functional theory in our DFT code, a plane-wave PAW code, using r²SCAN+D3, with spin. That is r²SCAN, a meta-GGA functional, with the D3(BJ) correction for dispersion forces. DFT starts from a learned potential's guess (PET-MAD or PET-OMat) where that lies near the starting structure, and from the starting structure too where the guess goes far. A few collinear magnetic orders are tried wherever a moment survives, and the relaxation keeps the starting symmetry unless such an order lowers it. All this is at 0 K, for perfectly ordered crystals, without zero-point energy, spin–orbit coupling or a Hubbard U. D3 adds an attraction between pairs of atoms, whose strength goes by their elements and their numbers of neighbours. It is used with Becke–Johnson damping and without its three-body term. D4 has one, but its pair terms differ too, since they depend on charges and have other fitted numbers. In the binding between layers, chains or molecules, that difference outweighed the triples in about half of 38 crystals that we compared. For some elements the pairs' strength can change abruptly with the number of neighbours, which put steps of up to 75 meV per atom in the energies of their measured crystals as we scaled the cells. Such steps turned up with Cr, Mn, Fe, Co, Ni, Ge, Mo, Tc, Ru, Pd, In, Sn, W, Re, Tl and Pb, though seldom with some of them.", "caveats": ["Holding 4f in the core leaves false steps in formation energy. Beyond La's own error against measurement, our sesquioxides in plain r²SCAN are bound too weakly by 0.4 eV for each Pr, 0.25 for Nd and 0.1 for Sm, and too strongly by up to 0.1 for Tb to Er and 0.2 for Tm.", "The steps are smaller in alloys. The energy above competing phases mostly cancels these steps. A frozen 4f shell overstates the lanthanides' contraction. In our r²SCAN tests against measured cells, insulators' volumes were typically 2% too large with Pr or Nd and 1 to 2% too small with Dy to Tm, against 0.5% too large with Y, La or Lu.", "Our PAW files hold the 4f electrons of Tb in the core, as those of a trivalent ion, so its 4f moments and levels are left out unless a method treats that shell by name."]}, "notes": ["Tb is calculated as trivalent, with its 4f electrons held in the core, so their moment and levels are left out. Its PAW file is pslibrary's, regenerated by Quantum ESPRESSO 7.5's atomic code with an added f projector that was set by agreement with VASP.", "Holding 4f in the core leaves false steps in formation energy. Beyond La's own error against measurement, our sesquioxides in plain r²SCAN are bound too weakly by 0.4 eV for each Pr, 0.25 for Nd and 0.1 for Sm, and too strongly by up to 0.1 for Tb to Er and 0.2 for Tm. Gd's and Lu's, with 4f in the valence, are 0.15 and 0.2 too weak on that scale. The steps are smaller in alloys. The energy above competing phases mostly cancels these steps. A frozen 4f shell overstates the lanthanides' contraction. In our r²SCAN tests against measured cells, insulators' volumes were typically 2% too large with Pr or Nd and 1 to 2% too small with Dy to Tm, against 0.5% too large with Y, La or Lu."], "structure": {"cell": {"a": 13.469, "b": 13.807, "c": 14.031}, "sites": [["Tb", "8b", 0.1006, 0.1722, 0], ["Tb", "8b", 0.1035, 0.1096, 0.4509], ["Tb", "8b", 0.1842, 0.1664, 0.7181], ["Tb", "8b", 0.1862, 0.3906, 0.4912], ["Ga", "8b", 0.0911, 0.3952, 0.227], ["Sb", "8b", 0.114, 0.4203, 0.7612], ["S", "4a", 0, 0, 0.0082], ["S", "4a", 0, 0, 0.6339], ["S", "8b", 0.0108, 0.1937, 0.8207], ["S", "8b", 0.0681, 0.2531, 0.5754], ["S", "8b", 0.0812, 0.0947, 0.2532], ["S", "8b", 0.0999, 0.4089, 0.9352], ["S", "8b", 0.1895, 0.3014, 0.1319], ["S", "8b", 0.1972, 0.488, 0.3156], ["S", "8b", 0.244, 0.2332, 0.3856], ["S", "8b", 0.2475, 0.0575, 0.0708]], "relaxed_in": "r²SCAN+D3", "starting_structure": "a measured one from the Crystallography Open Database", "before_relaxation": {"space_group": "Aea2", "cell": {"a": 13.53, "b": 13.85, "c": 14.05}, "sites": [["Tb", "8b", 0.1008, 0.1716, 0], ["Tb", "8b", 0.1036, 0.1113, 0.4472], ["Tb", "8b", 0.1824, 0.1658, 0.7167], ["Tb", "8b", 0.1864, 0.3908, 0.4897], ["Ga", "8b", 0.0919, 0.3949, 0.2266], ["Sb", "8b", 0.1129, 0.4203, 0.7594], ["S", "4a", 0, 0, 0.0079], ["S", "4a", 0, 0, 0.6345], ["S", "8b", 0.0088, 0.1957, 0.8211], ["S", "8b", 0.0681, 0.2531, 0.5738], ["S", "8b", 0.0814, 0.0941, 0.2491], ["S", "8b", 0.0994, 0.4105, 0.9327], ["S", "8b", 0.1901, 0.3014, 0.1312], ["S", "8b", 0.1971, 0.4887, 0.3149], ["S", "8b", 0.2458, 0.2342, 0.3837], ["S", "8b", 0.2489, 0.0573, 0.0688]]}}, "values": {"volume_Å3_per_atom": 21.74, "density_g_per_cm3": 5.68, "band_gap_eV": 2.58, "least_direct_gap_eV": 2.64, "magnetic_order_without_4f_moments": "none"}, "measured": ["Measured at an unlisted temperature: a = 13.530 Å, b = 13.850 Å and c = 14.050 Å (Chen et al., Journal of the American Chemical Society, 2011; COD 4105842). The relaxed volume is 0.9% smaller. In the measured cell, the relaxed fractional coordinates put every atom within 0.05 Å of its measured place."], "notes_on_the_results": {"notes": ["Relaxed Tb₄GaSbS₉: space group Aea2, 60 atoms in the primitive cell, 21.74 Å³ per atom, 5.68 g/cm³", "Neighbours: Tb1 has 7 S (6 at 2.71 to 2.83 and 1 at 3.39 Å) [1 more S at 3.72 Å]. Tb2 has 7 S (6 at 2.68 to 2.80 and 1 at 3.29 Å) [2 more S at 3.62 to 3.69 Å]. Tb3 has 8 S (6 at 2.70 to 2.82 and 2 at 3.35 to 3.58 Å). Tb4 has 7 S at 2.69 to 3.00 Å [1 more S at 3.76 Å]. Ga has 4 S at 2.26 to 2.30 Å [GaS₄ tetrahedron, angles 106 to 113°]. Sb has 4 S (2 at 2.45, 1 at 2.64 and 1 at 2.82 Å) [SbS₄, all to one side, with angles of 80 to 160°]. S1 has 4 Tb (2 at 2.74 and 2 at 2.94 Å). S2 has 2 Ga at 2.30 Å (111° apart) and 4 Tb (2 at 3.29 and 2 at 3.58 Å). S3 has 1 Ga at 2.26 Å and 2 Tb at 2.77 and 2.81 Å. S4 and S9 have 4 Tb at 2.68 to 2.81 Å. S5 has 2 Sb at 2.45 and 2.64 Å and 2 Tb at 2.80 and 3.35 Å. S6 has 1 Sb at 2.45 Å and 4 Tb (3 at 2.76 to 3.00 and 1 at 3.39 Å). S7 has 1 Ga at 2.28 Å and 3 Tb (1 at 2.80, 1 at 2.83 and 1 at 2.87 Å). S8 has 1 Ga at 2.29 Å, 2 Tb at 2.81 and 2.82 Å and 1 Sb at 2.82 Å. S10 has 4 Tb (1 at 2.69 and 3 at 2.72 Å). The shortest Tb–Sb distance is 3.68 Å, Sb–Sb 3.78 Å, Ga–Ga 3.79 Å, Tb–Ga 3.81 Å and Tb–Tb 3.96 Å.", "Formation energy: −1.849 eV per atom, from hcp Tb (space group P6_3/mmc; taken without spin, though weak 5d moments would lower it by about 20 meV per atom), α-Ga (space group Cmce), rhombohedral Sb (space group R-3m) and orthorhombic S₈ (space group Fddd).", "Magnetism: no moments survive from a start with parallel spins. Tb's 4f moment is left out, since its 4f electrons are held in the core.", "Band gap (r²SCAN+D3): 2.58 eV, indirect, from a point near k = (0.33, 0, 0) to the zone-boundary point k = (0, 0, 1). The least direct gap is 2.64 eV, at a point near k = (0.33, 0, 0). Here k is in the reciprocal axes of the conventional cell."]}, "run_times": {"this_calculation": ["The learned potential PET-OMat, first guess at the structure, which DFT may not use (60 atoms): 9 s on 4 vCPUs (AMD EPYC).", "Our DFT code, r²SCAN+D3 single point, 2 runs (60 atoms): 29 s (32 k-points) and 31 s (8 k-points, spin-polarised) on 16 vCPUs (AMD EPYC).", "Our DFT code, r²SCAN+D3 relaxation (60 atoms, 8 k-points, 6 steps): 31 s on 16 vCPUs (AMD EPYC).", "Our DFT code, r²SCAN+D3 single point with band energies, 3 runs (60 atoms, 8 k-points): from 72 s (bands at 24 k-points) to 2.0 min (bands at 47 k-points) on 16 vCPUs (AMD EPYC), summing to 4.5 min.", "s-dftd3, D3 dispersion energies at several volumes (60 atoms): 1 s on 4 vCPUs (Intel Xeon).", "Together these used 97 vCPU-minutes."]}}